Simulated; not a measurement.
{"formula": "SmBi2O4I", "space_group": "P4/mmm", "property": "orbital make-up of the electronic states", "method": {"name": "r²SCAN, with Löwdin's projections of the states", "program": "our DFT code", "known_error": "In our tests on 61 crystals, our DFT code and VASP agreed within 0.05 eV on a centre and 1 point on a share nine times in ten, but another choice of orbitals often changes a share by 10 to 60% of itself, and typically moves a centre by 0.1 eV, or by 0.3 for an early metal's d and 0.7 for a metal's p."}, "notes": ["Our DFT code projects the states on free atoms' orbitals, made orthogonal by Löwdin's method, and our own script averages over energy, so counts and shares are approximate.", "A shell's centre is the mean energy of the middle 80% of its filled states, over all its element's atoms, and its marks are the means around their 10% and 90% points. Its count includes its share of the bonds, so a formally empty shell has one too.", "What a shell has below the lowest energy that is counted, as in the 2s bands of N, O and F, is left out, so its count can be short.", "Energies are from the valence-band top, and states are counted down to −12 eV, or −17 for Bi 6s. A shell may have gaps between its marks, so its centre is a mean and needn't be a level. Weight in a distant band can pull a mark far out, and the centre too.", "The shares of the highest filled and the lowest empty state are means over any states that are degenerate with them. Those within 0.3 eV can differ, since a flatter band nearby can outweigh that state.", "The rest of the states lies in shells that aren't named, such as most elements' outer s, or in no orbital, as between the atoms. Most metals' empty p shells aren't projected on, so their neighbours' counts and shares take in part of that weight.", "The d shell of Sm is wide enough to take in part of the neighbours' states, so its weight in the filled states can be too high.", "These states are calculated without spin–orbit coupling, which would split Bi 6p and I 5p.", "The remaining notes are on the crystal's structure and ground state.", "Sm is calculated as trivalent, with its 4f electrons held in the core, so their moment and levels are left out. Its PAW file is pslibrary's, regenerated with an added f projector that was set by agreement with VASP.", "Sm's empty 4f level may really lie below the conduction band, and narrow the gap.", "The gap in r²SCAN is typically 20 to 30% too narrow, by our tests.", "With spin–orbit coupling a gap in r²SCAN is usually too narrow, so it needn't be nearer the real one than the gap without.", "The ground state's values with spin–orbit coupling are our DFT code's without it, plus the changes that VASP finds in r²SCAN, since our DFT code can't add it with our PAW files that hold 4f electrons in the core."], "caution": "The crystal's structure or ground state is in some doubt; see the notes after the results.", "structure": {"cell": {"a": 3.951, "c": 9.713}, "sites": [["Sm", "1a", 0, 0, 0], ["Bi", "2h", 0.5, 0.5, 0.2569], ["O", "4i", 0, 0.5, 0.1466], ["I", "1b", 0, 0, 0.5]], "relaxed_in": "r²SCAN", "starting_structure": "a measured one from the Crystallography Open Database"}, "values": {"filled_shells": {"Sm 5d": {"electrons_per_atom": 1.1, "centre_eV": -3.18, "lower_mark_eV": -4.9, "upper_mark_eV": -1.5}, "Bi 6s": {"electrons_per_atom": 1.7, "centre_eV": -8.67, "lower_mark_eV": -10.4, "upper_mark_eV": -1.6}, "Bi 6p": {"electrons_per_atom": 1.5, "centre_eV": -3.65, "lower_mark_eV": -5.1, "upper_mark_eV": -1.6}, "O 2p": {"electrons_per_atom": 5.0, "centre_eV": -2.56, "lower_mark_eV": -5.0, "upper_mark_eV": -1.1}, "I 5p": {"electrons_per_atom": 5.5, "centre_eV": -1.4, "lower_mark_eV": -3.4, "upper_mark_eV": -0.3}}, "shares_within_0.3_eV_of_the_valence_band_top_percent": {"I 5p": 76, "O 2p": 16, "Bi 6s": 5, "Bi 6p": 1, "the rest": 1}, "shares_within_0.3_eV_of_the_conduction_band_bottom_percent": {"Bi 6p": 75, "I 5p": 3, "O 2p": 3, "Sm 5d": 2, "Bi 6s": 1, "the rest": 15}, "shares_of_the_highest_filled_state_percent": {"I 5p": 99, "O 2p": 1, "the rest": 1}, "shares_of_the_lowest_empty_state_percent": {"Bi 6p": 79, "Sm 5d": 2, "O 2p": 2, "Bi 6s": 1, "the rest": 16}}, "ground_state": {"method": "r²SCAN", "program": "our DFT code", "energy_above_hull_meV_per_atom": 0, "magnetic_order_without_4f_moments": "none"}, "notes_on_the_results": {"notes": ["The remaining notes are on the crystal's structure and ground state.", "The ground state's band edges weren't searched for again with spin–orbit coupling, so its gap with that may be too wide."]}, "run_times": {"this_property": ["Our DFT code, r²SCAN single point with density of states (8 atoms, 147 k-points, 1,176-point k-mesh for the density of states): 9 s on 16 vCPUs (AMD EPYC)."]}}